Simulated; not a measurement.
{"formula": "BaFe12O19", "space_group": "P6_3/mmc", "property": "the gap and the moments in a hybrid functional", "method": {"name": "a hybrid functional, starting from the crystal as relaxed in r²SCAN+U (U = 2.5 eV on Fe)", "program": "dft", "settings": {"hybrid": "r2SCAN0"}, "run_in": "r²SCAN0", "as_run": ["The DFT code calculated the crystal as relaxed in r²SCAN+U, with no atom moved and in its magnetic order, in r²SCAN0, which has 25% exact exchange at every range, with the rest of exchange and correlation from r²SCAN."], "in_general": "Bands and any moments are made self-consistent in the hybrid from the ground state's magnetic order, with atoms held and without spin–orbit coupling. The less a crystal screens, the more exact exchange it needs. In our tests against 125 nonmagnetic solids' measured gaps, HSE06 was mostly nearer where PBE0 gave under 5 eV, which averaged 0.5 too wide. PBE0 was nearer above. Beyond 6.5 eV both fell short. The DFT code gives the levels and the moments, and our own scripts find the band edges among them."}, "notes": ["The DFT code calculated the crystal as relaxed in r²SCAN+U, with no atom moved and in its magnetic order, in r²SCAN0, which has 25% exact exchange at every range, with the rest of exchange and correlation from r²SCAN."], "structure": {"cell": {"a": 5.912, "c": 23.184}, "sites": [["Ba", "2c", "1/3", "2/3", 0.25], ["Fe", "2a", 0, 0, 0], ["Fe", "2b", 0, 0, 0.25], ["Fe", "4f", "1/3", "2/3", 0.5273], ["Fe", "4f", "1/3", "2/3", 0.6904], ["Fe", "12k", 0.1686, 0.3372, 0.1083], ["O", "4e", 0, 0, 0.1514], ["O", "4f", "1/3", "2/3", 0.0548], ["O", "6h", 0.818, 0.636, 0.25], ["O", "12k", 0.1566, 0.3132, 0.5521], ["O", "12k", 0.4977, -0.0046, 0.1494]], "relaxed_in": "r²SCAN+U (U = 2.5 eV on Fe)", "starting_structure": "a measured one from the Crystallography Open Database"}, "values": {"band_gap_by_r²SCAN0_in_eV": 4.05}, "notes_on_the_results": {"notes": ["Band gap (r²SCAN0): 4.05 eV, from the top of the valence bands at Γ in the majority spin to the bottom of the conduction bands at Γ in the other. The least direct gap within one spin is 4.48 eV, at Γ. r²SCAN+U's own gap is 1.80 eV, and its least direct gap within one spin is 2.19 eV.", "Moments in r²SCAN0: Fe1 4.09 (3.96 before), Fe2 3.88 (3.73 before), Fe3 3.91 (3.75 before), Fe4 4.06 (3.90 before), Fe5 4.02 (3.90 before), O1 0.38 (0.38 before), O5 0.18 (0.18 before) μB, with a net moment of 20.00 μB per formula unit."]}, "run_times": {"this_calculation": ["r²SCAN0 single point (64 atoms, 9 k-points, spin-polarised): 62 s on 32 vCPUs (AMD EPYC)."]}}